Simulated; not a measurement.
{"material": "Pd(111) on SrO(110) (rock salt structure)", "family": "metal films on oxides and halides", "design": {"metal": "Pd(111)", "substrate": "SrO(110)"}, "interface": "Pd(111) on SrO(110) (rock salt structure)", "metal_structure": "fcc", "model": "A clean film on a clean face, at 0 K. It is strained to a common cell with at least six of its atoms to a layer, and never to a smaller one or a multiple of that, even where the two lattices match, so it usually meets the face at many different sites. The work of adhesion is the work to part them, or twice the metal's surface energy if that is less. The contact angle follows from it by the Young–Dupré equation.", "method": "r²SCAN+rVV10 with PAW at 450 eV, in the DFT code. The learned potential PET-MAD searched for the face's reconstruction and the film's placing, and DFT relaxed the lowest that it found, with the ceramic's lower half held and the film's outer layers rigid. There is no dipole correction. Each material's crystal and surface energy, and an insulator's band edges, were calculated once beforehand, and aren't among this design's timed runs.", "check_against_measurements": {"summary": "The work of adhesion was compared with published wetting, mostly read at second hand (Harding 1970, Ogino 1973, Li 1992, Gladkikh 2015, and others). Nearly all is of liquid drops, whose works were divided by 0.78, the median ratio of the liquids' measured tensions to the calculated surface energies. On 46 pairs, changes were 0.73 J/m² off, against 0.84 for predicting none, but changes of substrate alone were no better than predicting none, and Fe, Co and Ni on silica came out about 1 J/m² too low. So the least change is supported only for a change of metal. A single contact angle, fitted to all pairs, does better, at 0.60. Pairs that reacted in the laboratory were left out, though some are allowed here, such as Ti on MgO. The angle was not scored, and the height and the barrier are unchecked. Three pairs that were found later, on Y₂O₃ and BaTiO₃, were missed by 0.4 to 0.6 J/m², and leave those figures nearly as they are. Only 16 of the listed crystals were compared, so the rest are unchecked, as are films of Sb, Bi and compounds.", "properties": {"work of adhesion": {"bar": "missed, with an error in a change of 0.73 J/m² where at most 0.45 was allowed, and 73% of signs right where 80% were needed", "least_change_taken_as_resolved": "0.8 J/m²"}}, "failed": {"a work of adhesion's change between two substrates": "an error in a change of 0.68 J/m², against a bar of 0.45 and 0.60 for predicting no change"}}, "work_of_adhesion_J_per_m2": 1.56, "work_to_part_J_per_m2": 1.56, "work_to_part_before_sides_relax_J_per_m2": 1.95, "work_to_part_by_PET_MAD_J_per_m2": 1.19, "given_back_as_sides_relax_J_per_m2": {"film": 0.31, "ceramic": 0.08}, "contact_angle_degrees": 100, "metal_surface_energy_J_per_m2": 1.89, "ceramic_surface_energy_mean_of_both_faces_J_per_m2": 1.51, "first_layer_above_highest_ceramic_atom_angstrom": 2.37, "first_layer_to_nearest_ceramic_atom": {"Pd–O": {"least_angstrom": 2.13, "mean_angstrom": 2.97, "film_atoms": 17, "film_atoms_near_the_least": 6, "near_means_within_angstrom": 0.35}, "Pd–Sr": {"least_angstrom": 2.75, "mean_angstrom": 3.06, "film_atoms": 17, "film_atoms_near_the_least": 9, "near_means_within_angstrom": 0.35}}, "in_the_top_angstrom_of_a_cell_of_the_bare_face": "1 Sr and 1 O", "area_angstrom2": 112.1, "film_principal_strains": [0.0204, -0.0146], "angle_as_laid_between_film_shortest_in_plane_bond_and_face_shortest_repeat_degrees": 19.5, "k_mesh": [4, 2, 1], "electron_barrier_with_HSE06_edges_eV": 2.34, "ceramic_HSE06_gap_on_its_mesh_eV": 4.79, "barrier_range_over_the_middle_atoms_eV": 0.57, "barrier_definition": "The bulk's HSE06 conduction edge, lined up on the electrostatic potential at the slab's middle atoms, less the slab's r²SCAN+rVV10 Fermi level. The range is the span of those atoms' line-ups. That span is between single sites of a thin, relaxed slab, and isn't the mean's error. In 173 test designs the innermost atoms alone moved the mean by at most about 0.25 eV.", "bulk_HSE06_and_r2SCAN_edges_seconds_on_16_CPUs": 6, "structure_relaxed_by_PET_MAD": {"cell_angstrom": [[7.269, 0.0, 0.0], [0.0, 15.421, 0.0], [0.0, 0.0, 27.322]], "elements": ["O", "O", "O", "O", "O", "O", "Sr", "Sr", "Sr", "Sr", "Sr", "Sr", "O", "O", "O", "O", "O", "O", "Sr", "Sr", "Sr", "Sr", "Sr", "Sr", "O", "O", "O", "O", "O", "O", "Sr", "Sr", "Sr", "Sr", "Sr", "Sr", "O", "O", "O", "O", "O", "O", "Sr", "Sr", "Sr", "Sr", "Sr", "Sr", "O", "O", "O", "O", "O", "O", "Sr", "Sr", "Sr", "Sr", "Sr", "Sr", "Pd", "Pd", "Pd", "Pd", "Pd", "Pd", "Pd", "Pd", "Pd", "Pd", "Pd", "Pd", "Pd", "Pd", "Pd", "Pd", "Pd", "Pd", "Pd", "Pd", "Pd", "Pd", "Pd", "Pd", "Pd", "Pd", "Pd", "Pd", "Pd", "Pd", "Pd", "Pd", "Pd", "Pd", "Pd", "Pd", "Pd", "Pd", "Pd", "Pd", "Pd", "Pd", "Pd", "Pd", "Pd", "Pd", "Pd", "Pd", "Pd", "Pd", "Pd", "Pd", "Pd", "Pd", "Pd", "Pd", "Pd", "Pd", "Pd", "Pd", "Pd", "Pd", "Pd", "Pd", "Pd", "Pd", "Pd", "Pd"], "positions_angstrom": [[7.269, 2.57, 5.587], [7.269, 7.71, 5.587], [7.269, 12.85, 5.587], [3.634, 2.57, 5.587], [3.634, 7.71, 5.587], [3.634, 12.85, 5.587], [7.268, 15.42, 5.5], [7.268, 5.14, 5.5], [7.268, 10.28, 5.5], [3.634, 15.42, 5.5], [3.634, 5.14, 5.5], [3.634, 10.28, 5.5], [1.816, 15.421, 7.137], [1.816, 5.14, 7.137], [1.816, 10.28, 7.137], [5.451, 15.421, 7.137], [5.451, 5.14, 7.137], [5.451, 10.28, 7.137], [1.817, 2.57, 7.178], [1.817, 7.71, 7.178], [1.817, 12.85, 7.178], [5.451, 2.57, 7.178], [5.451, 7.71, 7.178], [5.451, 12.85, 7.178], [0.0, 2.57, 9.046], [0.0, 7.71, 9.046], [0.0, 12.851, 9.046], [3.635, 2.57, 9.046], [3.635, 7.71, 9.046], [3.635, 12.851, 9.046], [0.0, 0.0, 9.046], [0.0, 5.14, 9.046], [0.0, 10.281, 9.046], [3.635, 0.0, 9.046], [3.635, 5.14, 9.046], [3.635, 10.281, 9.046], [1.816, -0.001, 10.832], [1.8, 5.132, 10.868], [1.838, 10.289, 10.871], [5.45, 0.001, 10.818], [5.436, 5.131, 10.829], [5.466, 10.291, 10.83], [1.743, 2.562, 10.926], [1.818, 7.712, 10.957], [1.89, 12.86, 10.932], [5.374, 2.56, 10.867], [5.446, 7.711, 10.875], [5.524, 12.861, 10.869], [7.053, 2.667, 12.62], [7.199, 7.833, 12.599], [7.377, 13.014, 12.617], [3.505, 2.408, 12.614], [3.686, 7.589, 12.611], [3.832, 12.757, 12.621], [7.257, 0.088, 12.563], [7.245, 5.189, 12.578], [7.285, 10.376, 12.571], [3.644, -0.095, 12.561], [3.625, 5.041, 12.578], [3.667, 10.236, 12.592], [8.109, 16.353, 15.184], [12.703, 15.385, 15.091], [10.022, 14.513, 15.182], [8.514, 19.062, 15.072], [13.358, 18.08, 14.566], [10.695, 17.428, 14.701], [8.888, 21.78, 15.089], [6.281, 20.803, 15.204], [11.027, 20.019, 15.304], [9.229, 24.482, 15.082], [6.754, 23.441, 14.644], [11.388, 22.774, 14.664], [9.59, 27.188, 15.08], [7.067, 26.21, 15.279], [11.826, 25.391, 15.247], [7.443, 28.822, 14.702], [12.035, 28.133, 14.597], [9.563, 16.033, 17.362], [6.962, 15.112, 17.313], [11.643, 14.211, 17.319], [9.94, 18.705, 17.352], [7.343, 17.843, 17.306], [12.076, 16.974, 17.161], [10.36, 21.503, 17.369], [7.834, 20.557, 17.366], [12.548, 19.633, 17.398], [10.747, 24.162, 17.343], [8.144, 23.273, 17.295], [12.856, 22.434, 17.161], [11.203, 26.952, 17.318], [8.67, 25.989, 17.386], [6.073, 25.069, 17.413], [9.003, 28.71, 17.328], [6.438, 27.878, 17.226], [11.05, 15.691, 19.575], [8.484, 14.784, 19.575], [5.918, 13.877, 19.575], [11.477, 18.412, 19.575], [8.912, 17.505, 19.575], [6.346, 16.598, 19.575], [11.905, 21.134, 19.575], [9.339, 20.227, 19.575], [6.774, 19.32, 19.575], [12.333, 23.855, 19.575], [9.767, 22.948, 19.575], [7.201, 22.041, 19.575], [12.76, 26.576, 19.575], [10.194, 25.669, 19.575], [7.629, 24.762, 19.575], [10.622, 28.391, 19.575], [8.056, 27.483, 19.575], [7.914, 16.296, 21.822], [12.618, 15.389, 21.822], [10.052, 14.482, 21.822], [8.342, 19.017, 21.822], [13.045, 18.11, 21.822], [10.48, 17.203, 21.822], [8.769, 21.738, 21.822], [6.203, 20.831, 21.822], [10.907, 19.924, 21.822], [9.197, 24.46, 21.822], [6.631, 23.553, 21.822], [11.335, 22.646, 21.822], [9.624, 27.181, 21.822], [7.059, 26.274, 21.822], [11.762, 25.367, 21.822], [7.486, 28.995, 21.822], [12.19, 28.088, 21.822]]}, "structure_relaxed_by_DFT": {"cell_angstrom": [[7.269, 0.0, 0.0], [0.0, 15.421, 0.0], [0.0, 0.0, 27.322]], "elements": ["O", "O", "O", "O", "O", "O", "Sr", "Sr", "Sr", "Sr", "Sr", "Sr", "O", "O", "O", "O", "O", "O", "Sr", "Sr", "Sr", "Sr", "Sr", "Sr", "O", "O", "O", "O", "O", "O", "Sr", "Sr", "Sr", "Sr", "Sr", "Sr", "O", "O", "O", "O", "O", "O", "Sr", "Sr", "Sr", "Sr", "Sr", "Sr", "O", "O", "O", "O", "O", "O", "Sr", "Sr", "Sr", "Sr", "Sr", "Sr", "Pd", "Pd", "Pd", "Pd", "Pd", "Pd", "Pd", "Pd", "Pd", "Pd", "Pd", "Pd", "Pd", "Pd", "Pd", "Pd", "Pd", "Pd", "Pd", "Pd", "Pd", "Pd", "Pd", "Pd", "Pd", "Pd", "Pd", "Pd", "Pd", "Pd", "Pd", "Pd", "Pd", "Pd", "Pd", "Pd", "Pd", "Pd", "Pd", "Pd", "Pd", "Pd", "Pd", "Pd", "Pd", "Pd", "Pd", "Pd", "Pd", "Pd", "Pd", "Pd", "Pd", "Pd", "Pd", "Pd", "Pd", "Pd", "Pd", "Pd", "Pd", "Pd", "Pd", "Pd", "Pd", "Pd", "Pd", "Pd"], "positions_angstrom": [[7.269, 2.57, 5.587], [7.269, 7.71, 5.587], [7.269, 12.85, 5.587], [3.634, 2.57, 5.587], [3.634, 7.71, 5.587], [3.634, 12.85, 5.587], [7.268, 15.42, 5.5], [7.268, 5.14, 5.5], [7.268, 10.28, 5.5], [3.634, 15.42, 5.5], [3.634, 5.14, 5.5], [3.634, 10.28, 5.5], [1.816, 15.421, 7.137], [1.816, 5.14, 7.137], [1.816, 10.28, 7.137], [5.451, 15.421, 7.137], [5.451, 5.14, 7.137], [5.451, 10.28, 7.137], [1.817, 2.57, 7.178], [1.817, 7.71, 7.178], [1.817, 12.85, 7.178], [5.451, 2.57, 7.178], [5.451, 7.71, 7.178], [5.451, 12.85, 7.178], [0.0, 2.57, 9.046], [0.0, 7.71, 9.046], [0.0, 12.851, 9.046], [3.635, 2.57, 9.046], [3.635, 7.71, 9.046], [3.635, 12.851, 9.046], [0.0, 0.0, 9.046], [0.0, 5.14, 9.046], [0.0, 10.281, 9.046], [3.635, 0.0, 9.046], [3.635, 5.14, 9.046], [3.635, 10.281, 9.046], [1.813, 0.004, 10.843], [1.808, 5.135, 10.868], [1.827, 10.293, 10.871], [5.449, 0.005, 10.831], [5.44, 5.14, 10.849], [5.462, 10.29, 10.85], [1.753, 2.565, 10.898], [1.812, 7.715, 10.918], [1.872, 12.864, 10.902], [5.381, 2.566, 10.862], [5.445, 7.714, 10.872], [5.514, 12.862, 10.865], [7.074, 2.679, 12.603], [7.21, 7.844, 12.588], [7.362, 13.019, 12.603], [3.522, 2.424, 12.597], [3.667, 7.599, 12.59], [3.812, 12.761, 12.601], [7.248, 0.101, 12.549], [7.262, 5.193, 12.565], [7.276, 10.375, 12.56], [3.643, -0.09, 12.544], [3.63, 5.059, 12.561], [3.644, 10.244, 12.568], [8.084, 16.37, 15.16], [12.685, 15.419, 15.075], [10.025, 14.535, 15.153], [8.479, 19.08, 15.074], [13.329, 18.105, 14.567], [10.672, 17.422, 14.709], [8.861, 21.795, 15.072], [6.228, 20.834, 15.166], [10.98, 20.033, 15.276], [9.217, 24.517, 15.074], [6.739, 23.477, 14.655], [11.361, 22.79, 14.667], [9.6, 27.212, 15.062], [7.066, 26.264, 15.258], [11.828, 25.423, 15.211], [7.453, 28.878, 14.717], [12.046, 28.153, 14.606], [9.567, 16.036, 17.317], [6.972, 15.096, 17.262], [11.646, 14.195, 17.272], [9.949, 18.701, 17.316], [7.356, 17.838, 17.286], [12.086, 16.969, 17.136], [10.366, 21.504, 17.328], [7.829, 20.552, 17.318], [12.553, 19.607, 17.335], [10.766, 24.158, 17.293], [8.167, 23.267, 17.271], [12.869, 22.425, 17.142], [11.209, 26.939, 17.288], [8.676, 25.987, 17.347], [6.1, 25.043, 17.35], [9.013, 28.707, 17.291], [6.438, 27.872, 17.208], [11.061, 15.674, 19.519], [8.495, 14.767, 19.519], [5.929, 13.86, 19.519], [11.488, 18.396, 19.519], [8.923, 17.488, 19.519], [6.357, 16.581, 19.519], [11.916, 21.117, 19.519], [9.35, 20.21, 19.519], [6.785, 19.303, 19.519], [12.344, 23.838, 19.519], [9.778, 22.931, 19.519], [7.212, 22.024, 19.519], [12.771, 26.559, 19.519], [10.206, 25.652, 19.519], [7.64, 24.745, 19.519], [10.633, 28.374, 19.519], [8.068, 27.466, 19.519], [7.925, 16.279, 21.766], [12.629, 15.372, 21.766], [10.063, 14.465, 21.766], [8.352, 19.0, 21.766], [13.056, 18.093, 21.766], [10.491, 17.186, 21.766], [8.78, 21.722, 21.766], [6.214, 20.814, 21.766], [10.918, 19.907, 21.766], [9.208, 24.443, 21.766], [6.642, 23.536, 21.766], [11.346, 22.629, 21.766], [9.635, 27.164, 21.766], [7.07, 26.257, 21.766], [11.773, 25.35, 21.766], [7.497, 28.978, 21.766], [12.201, 28.071, 21.766]]}, "run_times": ["search of a film's placings with PET-MAD (128 atoms): 99 s on 16 vCPUs (AMD EPYC).", "r²SCAN+rVV10 relaxation of a slab, 5 runs (60 to 128 atoms): 30 to 572 s each on 16 vCPUs (AMD EPYC).", "r²SCAN+rVV10 levels of a slab (128 atoms): 234 s on 16 vCPUs (Intel Xeon)."]}